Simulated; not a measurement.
{"formula": "AgInGeSe4", "space_group": "I-4", "property": "piezoelectric response", "method": {"name": "r²SCAN+rVV10, from the Berry phases and stresses of strained cells, the Born charges and the vibrations at Γ, at 0 K, with the response to a field in r²SCAN", "program": "dft", "known_error": "In our tests of r²SCAN on three crystals like wurtzite, d₃₃ was 2 to 20% from the measured one, and a soft crystal's coefficients, or those whose electrons' and atoms' parts largely cancel, can be much further off."}, "notes": ["The coefficients are the independent ones of one domain, in Voigt's notation, with x along a and y in the plane of a and b. e is for a held strain, and d for a free crystal. Both change sign in the inverted crystal.", "The remaining notes are on the crystal's structure and ground state.", "r²SCAN+rVV10 puts Cu's and Ag's filled d levels too high, so such a compound's gap is typically 0.6 to 1.1 eV too narrow, and can close."], "caution": "The crystal's structure or ground state is in some doubt; see the notes after the results.", "structure": {"cell": {"a": 6.02, "c": 10.547}, "sites": [["Ag", "2a", 0, 0, 0], ["In", "2b", 0, 0, 0.5], ["Ge", "2c", 0, 0.5, 0.25], ["Se", "8g", 0.2435, 0.2524, 0.356]], "relaxed_in": "r²SCAN+rVV10", "starting_structure": "a calculated one from the Alexandria database"}, "values": {"largest_longitudinal_e_C_per_m2": 0.23, "largest_longitudinal_d_pC_per_N": 6.7, "largest_shear_d_pC_per_N": 19.8, "size_of_hydrostatic_d_pC_per_N": 0.0, "largest_longitudinal_g_mV_m_per_N": 73.4, "largest_thickness_coupling_k2_percent": 1.0, "largest_shear_thickness_coupling_k2_percent": 2.9, "largest_clamped_film_e31f_C_per_m2": 0.27, "largest_harvesting_figure_GPa": 0.8, "e_C_per_m2": {"e14": -0.17, "e15": -0.03, "e31": 0.11, "e36": -0.24}, "d_pC_per_N": {"d14": -8.2, "d15": -1.3, "d31": 4.0, "d36": -18.1}, "elastic_constants_GPa": {"C11": 46.4, "C12": 18.1, "C13": 30.7, "C33": 44.4, "C44": 20.7, "C66": 13.5, "C16": 0.0}}, "ground_state": {"method": "r²SCAN+rVV10", "program": "dft", "energy_above_hull_meV_per_atom": 19, "magnetic_order": "none"}, "notes_on_the_results": {"notes": ["The longitudinal e is largest in size along (x, y, z) = (0.55, 0.60, 0.58), at −0.23 C/m². Of that, +0.53 comes from the electrons with the atoms held, and −0.76 from the atoms' shifts.", "A plate's most nearly longitudinal thickness vibration has a coupling k² of up to 1.0%, with the plate's normal along (x, y, z) = (0.57, 0.62, 0.54). Along it, the static permittivity with the cell held is 10.0, and the stiffness against stretching is 56 GPa. A shear thickness vibration's k² is up to 2.9%, with the normal along (x, y, z) = (−0.07, 0.74, 0.67). Its motion is along (x, y, z) = (0.99, 0.10, −0.01), with an e of 0.21 C/m² in size and a stiffness at zero field of 16.7 GPa. The static permittivity along that normal is 10.0.", "In a film that its substrate holds in the plane, the transverse coefficient e₃₁,f, which is the charge on its faces for a stretch in the plane, is up to 0.27 C/m² in size, with the film's normal along c. With that normal, e₃₁,f is −0.27 C/m² for a stretch along (x, y, z) = (0.54, 0.84, 0.00), against +0.27 for one across that. Of the −0.27, +0.48 comes from the electrons with the atoms held, and −0.75 from the atoms' shifts. The harvesting figure e₃₁,f²/ε is up to 0.80 GPa, with the normal along c, where the film's relative permittivity is 10.1.", "In size, the largest longitudinal d is 6.7 pC/N, along (x, y, z) = (0.53, 0.62, 0.58). The largest voltage coefficient g of a plate with electrodes on its faces, which is d over the free crystal's permittivity, both along its normal, is 73.4 mV m/N, along (x, y, z) = (0.53, 0.62, 0.57). The largest shear coefficient of any cut is 19.8 pC/N in size, with the field along c, and the shear in the plane normal to the field. The crystal isn't polar, so an equal pressure on all sides gives no polarisation.", "The remaining notes are on the crystal's structure and ground state.", "The crystal lies 19 meV per atom above another structure of this formula, one from the Materials Project in space group I-4 too but with its atoms arranged differently."]}, "run_times": {"this_property": ["r²SCAN+rVV10 finite-difference Γ-point phonons with their ground state (7 atoms, 5×5×5 k-mesh): 45 s on 16 vCPUs (AMD EPYC).", "r²SCAN DFPT permittivity and Born charges with their ground state (7 atoms, 5×5×5 k-mesh, further k-points of its own for the field's response): 23 s on 16 vCPUs (AMD EPYC).", "r²SCAN+rVV10 single point with Berry-phase polarisation, 3 runs (7 atoms, 6×6×6 k-mesh): 34 to 55 s each on 4 vCPUs (Intel Xeon), summing to 2.4 min.", "r²SCAN+rVV10 single point with Berry-phase polarisation, 2 runs (7 atoms, 6×6×6 k-mesh): 19 to 21 s each on 16 vCPUs.", "Together these used 38 vCPU-minutes."]}}